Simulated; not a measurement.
{"formula": "BaV6O11", "space_group": "Cmcm", "property": "electric field gradients and quadrupole couplings", "method": {"name": "r²SCAN+U (U = 1 eV on V)", "program": "dft", "known_error": "In our tests on 74 crystals, none a known magnet or with a U, 83 quadrupole couplings lay typically 10% from the measured ones, but small ones can be far off, and in four salts with nearly degenerate d orbitals Fe's Mössbauer splittings were mostly 1.6 to 3 times too large."}, "notes": ["The gradients are for atoms at rest. Vzz is the tensor's principal value of largest size. A coupling is the size of eQVzz/h, for the isotope's tabulated quadrupole moment Q (Stone, IAEA, INDC(NDS)-0833, 2021). A site's number counts its element's sites in the structure's order.", "The gradients are those of the magnetic state, whose order, uneven filling of the orbitals or slight distortion can give a site a gradient or an asymmetry that the structure's symmetry forbids. Where it makes a site's atoms differ, the largest is given. An NQR line leaves out the hyperfine field of that order, which would split it.", "The remaining notes are on the crystal's structure and ground state.", "In our tests on oxides, the gap in r²SCAN with a U missed measured ones by 0.5 eV on average, and was about as often too wide as too narrow.", "r²SCAN+U can choose the wrong magnetic order, or give one to a crystal that really has none.", "With a U, an order of the d orbitals can distort a crystal far more than it really does."], "caution": "Some of these results are doubtful; see the notes after them.", "values": {"sites": {"Ba": {"Vzz_1e21_V_per_m2": -7.07, "asymmetry": 0.28, "isotope": "137Ba", "quadrupole_coupling_size_MHz": 40.4, "highest_NQR_line_MHz": 20.4}, "V1": {"Vzz_1e21_V_per_m2": -4.69, "asymmetry": 0.61, "Vzz_axis": "towards a neighbouring O", "isotope": "51V", "quadrupole_coupling_size_MHz": 5.9, "highest_NQR_line_MHz": 1.21}, "V2": {"Vzz_1e21_V_per_m2": -1.76, "asymmetry": 0.38, "Vzz_axis": "along c", "isotope": "51V", "quadrupole_coupling_size_MHz": 2.21, "highest_NQR_line_MHz": 0.467}, "V3": {"Vzz_1e21_V_per_m2": -8.09, "asymmetry": 0.31, "Vzz_axis": "at 45° to its shortest bond (to O)", "isotope": "51V", "quadrupole_coupling_size_MHz": 10.2, "highest_NQR_line_MHz": 2.16}, "V4": {"Vzz_1e21_V_per_m2": -7.41, "asymmetry": 0.33, "Vzz_axis": "towards a neighbouring O", "isotope": "51V", "quadrupole_coupling_size_MHz": 9.32, "highest_NQR_line_MHz": 1.98}, "O1": {"Vzz_1e21_V_per_m2": 2.83, "asymmetry": 0.67, "isotope": "17O", "quadrupole_coupling_size_MHz": 1.75, "highest_NQR_line_MHz": 0.489}, "O2": {"Vzz_1e21_V_per_m2": 0.82, "asymmetry": 0.97, "isotope": "17O", "quadrupole_coupling_size_MHz": 0.509, "highest_NQR_line_MHz": 0.135}, "O3": {"Vzz_1e21_V_per_m2": -1.91, "asymmetry": 0.69, "isotope": "17O", "quadrupole_coupling_size_MHz": 1.18, "highest_NQR_line_MHz": 0.329}, "O4": {"Vzz_1e21_V_per_m2": 3.15, "asymmetry": 0.22, "isotope": "17O", "quadrupole_coupling_size_MHz": 1.95, "highest_NQR_line_MHz": 0.579}, "O5": {"Vzz_1e21_V_per_m2": -2.15, "asymmetry": 0.73, "isotope": "17O", "quadrupole_coupling_size_MHz": 1.33, "highest_NQR_line_MHz": 0.368}}}, "structure": {"cell": {"a": 5.801, "b": 10.159, "c": 13.315}, "sites": [["Ba", "4c", 0, 0.1692, 0.25], ["V", "4a", 0, 0, 0], ["V", "4c", 0, 0.8341, 0.25], ["V", "8d", 0.25, 0.25, 0], ["V", "8f", 0, 0.4965, 0.6469], ["O", "4c", 0, 0.6529, 0.25], ["O", "8f", 0, 0.1716, 0.5847], ["O", "8f", 0, 0.3262, 0.0765], ["O", "8g", 0.2212, 0.4279, 0.25], ["O", "16h", 0.2429, 0.0885, 0.0783]], "relaxed_in": "r²SCAN+U (U = 1 eV on V)", "starting_structure": "a calculated one from the Materials Project"}, "ground_state": {"method": "r²SCAN+U", "program": "dft", "energy_above_hull_meV_per_atom": 10, "magnetic_order": "ferromagnetic"}, "notes_on_the_results": {"notes": ["By Löwdin's projections, V1's d orbitals hold 3.28 electrons, and dxy + dx²−y² − (dxz + dyz)/2 − dz² is −0.53, with z along the axis of Vzz; V3's d orbitals hold 3.20 electrons, and dxy + dx²−y² − (dxz + dyz)/2 − dz² is −0.44, with z along the axis of Vzz; V4's d orbitals hold 3.23 electrons, and dxy + dx²−y² − (dxz + dyz)/2 − dz² is −0.58, with z along the axis of Vzz. These counts move charge from anions to cations, so they compare only between sites with like neighbours, and to about 0.03 electron. A positive imbalance makes Vzz more positive, but uneven p orbitals, which aren't counted, often outweigh it.", "Where the asymmetry is near 1, Vzz's sign and axis say little.", "The remaining notes are on the crystal's structure and ground state.", "The crystal's relaxation began in space group P6_3/mmc with 36 atoms in the primitive cell, and didn't keep that symmetry.", "The electrons with a U may settle in several states, and this is the lowest that a search found in this cell."]}, "run_times": {"this_property": ["r²SCAN+U single point with electric field gradients (36 atoms, 147 k-points, spin-polarised): 38 s on 16 vCPUs (AMD EPYC).", "r²SCAN+U single point (36 atoms, 147 k-points, spin-polarised): 66 s on 16 vCPUs (AMD EPYC).", "Together these used 28 vCPU-minutes."]}}